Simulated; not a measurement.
{"formula": "La6CoNiAg2", "space_group": "R-3", "property": "vacancy", "of": {"defect": "Co vacancy", "charge": 0}, "method": {"name": "r²SCAN supercell, relaxed in a fixed cell", "program": "dft", "known_error": "In 25 pure metals the vacancy's energy was 0.3 eV from the measured one on average and up to 1.1 eV off; no alloy or metallic compound was checked, and of magnetic compounds only two oxides, whose O vacancies were 0.3 and 0.9 eV too high."}, "notes": ["The remaining notes are on the crystal's structure and ground state.", "r²SCAN puts the magnetic metals Cr, Fe and Co too low in energy beside many of their compounds, so one that has been made can seem unstable, most of all where that element is among its competing phases."], "structure": {"cell": {"a": 7.684, "c": 17.44}, "sites": [["La", "18f", 0.0064, 0.407, 0.7496], ["Co", "3a", 0, 0, 0], ["Ni", "3b", 0, 0, 0.5], ["Ag", "6c", 0, 0, 0.2507]], "relaxed_in": "r²SCAN", "starting_structure": "a calculated one from the Alexandria database"}, "values": {"formation_energy_with_its_atom_put_in_its_element_eV": null, "element_as": null, "change_of_net_moment_muB": null}, "ground_state": {"method": "r²SCAN", "program": "dft", "energy_above_hull_meV_per_atom": 86, "magnetic_order": "none"}, "notes_on_the_results": {"notes": ["Its energy isn't settled. The crystal itself has a lower form, into which the defect lets it relax. With the atom put back, the supercell of 50 atoms relaxes to 10 meV per atom under the crystal, or 0.48 eV in all. There Ni has moved furthest, by 1.55 Å, and to within 0.1 Å the space group is P-1. In a metal, so small a gain may come from the sampling of k-points. In a supercell of 50 atoms that repeats every 10.6 Å, the calculation gave 0.38 eV for the vacancy, against ferromagnetic fcc Co (space group Fm-3m, lower in r²SCAN than its usual form). The vacancy is set against the supercell relaxed without it, which lies 0.48 eV under the undistorted crystal. A lone vacancy's energy in this crystal may be very different, so nothing here counts as a value. A learned potential (PET-OMat) finds the crystal itself ready to distort, as DFT does, so DFT started from the undistorted crystal. Other minima weren't looked for, and one may be lower."]}, "run_times": {"this_property": ["The learned potential PET-OMat, relaxations of a supercell with a vacancy (49 atoms, 1 defect position): 81 s on 16 vCPUs (AMD EPYC).", "r²SCAN relaxation in a fixed cell, 2 runs (12 k-points): 2.5 min (50 atoms, 18 steps) and 3.4 min (49 atoms, 9 steps) on 16 vCPUs.", "r²SCAN single point, 5 runs: from 86 s (10 atoms, 600 k-points) to 4.6 min (50 atoms, 120 k-points) on 16 vCPUs, summing to 14 min.", "r²SCAN single point (10 atoms, 60 k-points): 32 s on 4 vCPUs (Intel Xeon).", "Together these used 5.7 vCPU-hours.", "Its runs, timed or not, include those on the perfect crystal, but not any shared ones behind its element's energy."]}}